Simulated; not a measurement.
{"material": "amorphous SiO₂ on monolayer MoSe₂", "family": "amorphous insulators on monolayer channels", "design": {"channel": "MoSe2", "host": "Si", "guest": null, "share": 0.1, "nitrogen": 0}, "what": "one periodic stack of amorphous SiO₂ and monolayer MoSe₂, with two interfaces", "formula": "Mo12H8O96Se24Si46", "method": "A stack is periodic, with one perfect trigonal prismatic sheet of 12 formula units between the two faces of a film of the insulator. The film was melted and quenched alone by the learned potential PET-MAD, with every mass set to 25 u, and four hydrogens on each face, which extra anions balance (two H₂O in an oxide). Restraints kept it within 21 Å, the anions apart, and each hydrogen on an anion near its face. That potential, with D3's dispersion, laid the sheet on the film and set the stack's height. Then r²SCAN+rVV10 relaxed its atoms for up to about eight steps at Γ, and r²SCAN at one other k-point lined up the sheet and the film's middle by the potentials at their atoms. The insulator's edges are medians over 6 cells of the glass alone, which PET-MAD quenched and r²SCAN relaxed. They are from PBE0 with 1/ε∞ of exact exchange, in one snapshot of PET-MAD's zero-point and 300 K vibrations. The sheet is cut from the 2H crystal, as r²SCAN+rVV10 relaxes that. Its edges are the free sheet's in HSE06, each moved as spin–orbit coupling moves r²SCAN's. The code is our DFT code, but for the crystal, the spin–orbit shifts and the glass's ε∞, which are VASP's.", "check_against_measurements": {"summary": "This method failed its check, against 20 barriers for holes by photoemission on MoS₂ and WS₂ of one or more layers. A change of insulator was 1.31 eV off (root mean square), where 0.5 was allowed and predicting no change gives 1.28. The values were 1.0 eV off, and the worst, one each of TiO₂ and ZnO, 2.5 eV. Three changes of channel on silica were 0.95 eV off, against 0.57. Six conduction edges by internal photoemission were from 0.4 eV too low to 1.4 eV too high. These figures are from before hydrogen was tethered to the anions in the melt. The channel's gap, which the barrier for electrons subtracts, is unchecked, as are the density, the permittivity and the bonds.", "properties": {}}, "caveats": ["The barriers rest on the dipoles of the film's faces, which the potential and the assumed amount of hydrogen set, and the standard errors leave that out. The potential feels no long-range field, and nothing keeps a film unpolarised. So a stack's barriers are for the film's middle, between faces whose own can differ by 2 eV. An insulator that is grown on a sheet may meet it quite differently, and its screening of the sheet's gap isn't included.", "A stack has a gap if r²SCAN gives it over 0.3 eV at its one k-point. The others are averaged in, and the mean is unsound if they are the majority.", "By our own rule, a cell is partly crystallised if its cations' strongest Bragg peak is over half a perfect crystal's. Glassy ones have 0.15 to 0.4 of it, and some lie between.", "The hybrid's gaps of these glasses can miss those of real films by about 2 eV either way. Silica's is 9.9 eV against a measured 8.9 (Afanas'ev and Stesmans, 2000).", "The quick quench leaves defects in some films, such as molecules of water, or silicon with under four anions."], "this_stack": {"electron_barrier_ev": 1.725, "hole_barrier_ev": 6.306, "r2scan_gap_at_one_k_point_ev": 1.994}, "mean_of_all_stacks": {"electron_barrier_ev": 2.785, "hole_barrier_ev": 5.245, "percent_with_a_gap": 93.75}, "partly_crystallised": false, "strongest_bragg_peak_of_the_cations": 0.176, "closest_pair_across_without_hydrogen": {"atoms": "Se–O", "angstrom": 2.95}, "hydrogens_on_no_anion": 0, "oxygens_with_two_or_more_hydrogens": 1, "silicons_with_under_four_anions": 0, "quench_ps": 13.8, "structure_from_learned_potential": {"lattice_angstrom": [[11.46, 0.0, 0.0], [-5.73, 9.924, 0.0], [0.0, 0.0, 27.071]], "sites_fractional": [["Mo", 0.1595, 0.64, 0.0689], ["Se", 0.8257, 0.3065, 0.0076], ["Se", 0.8252, 0.3057, 0.1297], ["Mo", 0.3242, 0.9714, 0.0681], ["Se", 0.9921, 0.6392, 0.0078], ["Se", 0.9928, 0.6388, 0.1296], ["Mo", 0.1582, 0.1386, 0.0679], ["Se", 0.8246, 0.8047, 0.0079], ["Se", 0.8254, 0.8066, 0.1302], ["Mo", 0.3261, 0.4723, 0.0699], ["Se", 0.9914, 0.1395, 0.0072], ["Se", 0.9921, 0.1394, 0.1296], ["Mo", 0.492, 0.806, 0.0688], ["Se", 0.1609, 0.4731, 0.0088], ["Se", 0.1588, 0.4728, 0.1305], ["Mo", 0.4907, 0.306, 0.0689], ["Se", 0.1572, 0.9709, 0.0071], ["Se", 0.159, 0.9731, 0.1297], ["Mo", 0.6584, 0.639, 0.0696], ["Se", 0.3254, 0.3071, 0.0074], ["Se", 0.3237, 0.3043, 0.1297], ["Mo", 0.8251, 0.9723, 0.0686], ["Se", 0.492, 0.6385, 0.0084], ["Se", 0.4917, 0.6396, 0.1307], ["Mo", 0.6587, 0.1393, 0.0685], ["Se", 0.3254, 0.8056, 0.0074], ["Se", 0.3258, 0.8066, 0.1298], ["Mo", 0.8258, 0.4724, 0.0691], ["Se", 0.4918, 0.1397, 0.0073], ["Se", 0.4898, 0.1383, 0.1284], ["Mo", 0.9918, 0.8054, 0.069], ["Se", 0.6593, 0.4724, 0.0088], ["Se", 0.6576, 0.4718, 0.1306], ["Mo", 0.9918, 0.3061, 0.0689], ["Se", 0.6587, 0.9726, 0.0073], ["Se", 0.6588, 0.9728, 0.1294], ["Si", 0.9426, 0.6117, 0.7143], ["O", 0.2352, 0.9922, 0.4205], ["O", 0.5134, 0.9485, 0.285], ["Si", 0.2059, 0.591, 0.2912], ["O", 0.8524, 0.5857, 0.4204], ["O", 0.3716, 0.254, 0.656], ["O", 0.8041, 0.2487, 0.5835], ["O", 0.0951, 0.0263, 0.5528], ["O", 0.0273, 0.4997, 0.4163], ["Si", 0.0939, 0.1667, 0.5579], ["Si", 0.3737, 0.9045, 0.3138], ["O", 0.2931, 0.5719, 0.2502], ["O", 0.6708, 0.014, 0.5355], ["Si", 0.4784, 0.0512, 0.8222], ["Si", 0.9328, 0.9466, 0.7241], ["Si", 0.3788, 0.4637, 0.4375], ["Si", 0.6481, 0.0901, 0.2725], ["Si", 0.0731, 0.8814, 0.5687], ["Si", 0.0877, 0.6562, 0.5297], ["O", 0.7419, 0.3107, 0.778], ["Si", 0.3625, 0.3578, 0.6169], ["O", 0.0852, 0.7445, 0.7002], ["O", 0.3467, 0.8147, 0.5843], ["O", 0.5073, 0.5108, 0.4024], ["O", 0.3023, 0.2245, 0.2757], ["O", 0.2149, 0.6734, 0.8602], ["O", 0.3505, 0.9199, 0.8448], ["Si", 0.4366, 0.3723, 0.2615], ["O", 0.9459, 0.8758, 0.773], ["O", 0.2821, 0.7444, 0.3127], ["O", 0.9608, 0.6593, 0.3317], ["O", 0.7061, 0.0586, 0.7467], ["O", 0.4029, 0.8862, 0.6788], ["Si", 0.4121, 0.0208, 0.7105], ["O", 0.6433, 0.4058, 0.3511], ["O", 0.6922, 0.5936, 0.5285], ["Si", 0.1478, 0.5395, 0.6186], ["O", 0.2186, 0.2771, 0.5906], ["O", 0.442, 0.7014, 0.71], ["O", 0.0536, 0.0677, 0.4288], ["O", 0.767, 0.3427, 0.451], ["O", 0.5212, 0.1565, 0.6854], ["O", 0.945, 0.4708, 0.7192], ["O", 0.5246, 0.6036, 0.8266], ["O", 0.2011, 0.1214, 0.8994], ["Si", 0.0999, 0.9815, 0.3954], ["Si", 0.5398, 0.4684, 0.5203], ["Si", 0.9156, 0.2365, 0.6162], ["O", 0.2823, 0.5259, 0.4236], ["O", 0.7825, 0.9036, 0.7014], ["O", 0.0897, 0.7937, 0.8208], ["O", 0.6766, 0.6489, 0.6196], ["O", 0.0433, 0.3829, 0.6288], ["Si", 0.502, 0.2868, 0.6888], ["O", 0.4758, 0.4054, 0.5741], ["Si", 0.6879, 0.5736, 0.6675], ["Si", 0.1314, 0.5116, 0.852], ["O", 0.5545, 0.3271, 0.2583], ["O", 0.6281, 0.4126, 0.6634], ["O", 0.393, 0.1704, 0.3564], ["O", 0.3573, 0.476, 0.7512], ["O", 0.6328, 0.0876, 0.8342], ["O", 0.7317, 0.6594, 0.3545], ["Si", 0.4479, 0.5626, 0.705], ["O", 0.2994, 0.9827, 0.289], ["O", 0.0728, 0.6053, 0.5877], ["Si", 0.7613, 0.7109, 0.5693], ["Si", 0.9438, 0.5932, 0.2774], ["O", 0.4861, 0.3076, 0.7471], ["Si", 0.9355, 0.7505, 0.8037], ["O", 0.5429, 0.0638, 0.6047], ["O", 0.9697, 0.8345, 0.3948], ["Si", 0.6657, 0.3453, 0.3], ["O", 0.9552, 0.548, 0.5013], ["O", 0.4886, 0.4806, 0.3081], ["O", 0.7779, 0.0698, 0.2713], ["Si", 0.3386, 0.6941, 0.5479], ["O", 0.2252, 0.666, 0.5072], ["O", 0.9179, 0.7709, 0.5805], ["O", 0.467, 0.1824, 0.8334], ["O", 0.9083, 0.2538, 0.7904], ["O", 0.8446, 0.6264, 0.6759], ["Si", 0.1302, 0.8903, 0.6751], ["O", 0.8095, 0.448, 0.2756], ["Si", 0.9101, 0.3951, 0.7736], ["Si", 0.389, 0.0668, 0.3984], ["O", 0.2077, 0.6179, 0.6716], ["Si", 0.8771, 0.6845, 0.3742], ["O", 0.5808, 0.8605, 0.6149], ["Si", 0.4704, 0.9082, 0.6196], ["O", 0.0246, 0.5015, 0.8101], ["O", 0.371, 0.3403, 0.8258], ["O", 0.9612, 0.1417, 0.5881], ["Si", 0.2813, 0.1057, 0.3122], ["O", 0.245, 0.4748, 0.8354], ["O", 0.2686, 0.749, 0.764], ["O", 0.6387, 0.5899, 0.9093], ["O", 0.4082, 0.4397, 0.2165], ["O", 0.4903, 0.75, 0.5285], ["O", 0.5569, 0.37, 0.4823], ["O", 0.8101, 0.7058, 0.8414], ["O", 0.3863, 0.4829, 0.6535], ["Si", 0.121, 0.2216, 0.4454], ["O", 0.6591, 0.2036, 0.3117], ["O", 0.2614, 0.993, 0.7076], ["O", 0.6073, 0.2051, 0.525], ["O", 0.1595, 0.4875, 0.3383], ["O", 0.9274, 0.689, 0.2366], ["O", 0.6408, 0.145, 0.2178], ["O", 0.114, 0.8089, 0.5266], ["O", 0.0699, 0.5736, 0.2649], ["O", 0.4604, 0.0154, 0.7642], ["O", 0.092, 0.2259, 0.5041], ["Si", 0.1335, 0.4558, 0.3965], ["O", 0.8343, 0.1582, 0.6654], ["Si", 0.626, 0.8655, 0.5561], ["O", 0.0618, 0.2965, 0.4115], ["O", 0.0194, 0.9343, 0.6803], ["Si", 0.3742, 0.4795, 0.8106], ["O", 0.5089, 0.1477, 0.4369], ["Si", 0.2267, 0.783, 0.8205], ["Si", 0.7417, 0.1679, 0.7902], ["Si", 0.8189, 0.0613, 0.7103], ["Si", 0.9008, 0.4911, 0.446], ["O", 0.2752, 0.5625, 0.5841], ["O", 0.4379, 0.508, 0.4934], ["Si", 0.6522, 0.5904, 0.8499], ["Si", 0.66, 0.136, 0.562], ["Si", 0.5901, 0.5147, 0.3539], ["O", 0.2832, 0.3002, 0.4367], ["O", 0.603, 0.597, 0.7107], ["Si", 0.6132, 0.269, 0.4714], ["O", 0.8891, 0.6213, 0.7685], ["O", 0.7476, 0.8377, 0.5511], ["O", 0.134, 0.0372, 0.3388], ["O", 0.4085, 0.952, 0.3712], ["Si", 0.3149, 0.7238, 0.71], ["O", 0.6318, 0.4503, 0.8263], ["O", 0.0437, 0.4221, 0.8977], ["O", 0.1647, 0.8989, 0.6175], ["Si", 0.4953, 0.3201, 0.8068], ["O", 0.9684, 0.102, 0.7336], ["H", 0.3357, 0.5172, 0.2397], ["H", 0.0035, 0.7784, 0.2337], ["H", 0.5962, 0.1977, 0.2177], ["H", 0.7856, 0.0166, 0.2971], ["H", 0.5509, 0.5583, 0.9234], ["H", 0.2414, 0.0665, 0.8936], ["H", 0.0881, 0.4205, 0.9279], ["H", 0.2453, 0.1941, 0.876]]}, "structure_after_r2scan": {"lattice_angstrom": [[11.46, 0.0, 0.0], [-5.73, 9.924, 0.0], [0.0, 0.0, 27.071]], "sites_fractional": [["Mo", 0.1552, 0.6039, 0.066], ["Se", 0.8214, 0.2701, 0.0045], ["Se", 0.8222, 0.2702, 0.1272], ["Mo", 0.3201, 0.9356, 0.0653], ["Se", 0.9878, 0.603, 0.0045], ["Se", 0.9885, 0.603, 0.1272], ["Mo", 0.1547, 0.1036, 0.0655], ["Se", 0.821, 0.7698, 0.0047], ["Se", 0.8211, 0.7702, 0.1275], ["Mo", 0.3222, 0.4358, 0.0666], ["Se", 0.9873, 0.103, 0.0044], ["Se", 0.9881, 0.103, 0.1273], ["Mo", 0.4879, 0.7711, 0.0658], ["Se", 0.1559, 0.4363, 0.0059], ["Se", 0.1553, 0.4364, 0.1278], ["Mo", 0.487, 0.27, 0.0659], ["Se", 0.1536, 0.9362, 0.0041], ["Se", 0.1543, 0.9365, 0.127], ["Mo", 0.6549, 0.6033, 0.0663], ["Se", 0.3216, 0.2703, 0.0043], ["Se", 0.3205, 0.2691, 0.1278], ["Mo", 0.821, 0.9365, 0.0659], ["Se", 0.4876, 0.6034, 0.0055], ["Se", 0.4882, 0.6046, 0.1276], ["Mo", 0.655, 0.1038, 0.0658], ["Se", 0.3209, 0.7696, 0.0042], ["Se", 0.3213, 0.7705, 0.1275], ["Mo", 0.8216, 0.4363, 0.0661], ["Se", 0.4878, 0.1036, 0.0043], ["Se", 0.4858, 0.1023, 0.1262], ["Mo", 0.9873, 0.7695, 0.0658], ["Se", 0.655, 0.4358, 0.0052], ["Se", 0.6542, 0.4361, 0.1279], ["Mo", 0.9877, 0.2694, 0.066], ["Se", 0.6548, 0.9372, 0.0044], ["Se", 0.6546, 0.9373, 0.1274], ["Si", 0.9468, 0.625, 0.7156], ["O", 0.2352, 0.9969, 0.4229], ["O", 0.5125, 0.9515, 0.2867], ["Si", 0.2046, 0.5985, 0.2914], ["O", 0.8503, 0.5894, 0.4195], ["O", 0.3762, 0.2642, 0.6554], ["O", 0.8055, 0.262, 0.5845], ["O", 0.0969, 0.0378, 0.5542], ["O", 0.0275, 0.5044, 0.4193], ["Si", 0.0971, 0.1792, 0.5583], ["Si", 0.3737, 0.9098, 0.3154], ["O", 0.2962, 0.5803, 0.2529], ["O", 0.6735, 0.0267, 0.5373], ["Si", 0.4825, 0.0633, 0.8239], ["Si", 0.9381, 0.9602, 0.7252], ["Si", 0.3791, 0.4726, 0.4373], ["Si", 0.6495, 0.0936, 0.2765], ["Si", 0.0764, 0.893, 0.569], ["Si", 0.091, 0.6686, 0.5298], ["O", 0.7464, 0.3238, 0.7776], ["Si", 0.3657, 0.3692, 0.6175], ["O", 0.089, 0.7581, 0.7008], ["O", 0.3504, 0.825, 0.5863], ["O", 0.5099, 0.5212, 0.4037], ["O", 0.2995, 0.2308, 0.2788], ["O", 0.2168, 0.6842, 0.8616], ["O", 0.3573, 0.9303, 0.8459], ["Si", 0.4308, 0.379, 0.2628], ["O", 0.9529, 0.8894, 0.7733], ["O", 0.279, 0.7501, 0.3151], ["O", 0.9591, 0.6681, 0.3306], ["O", 0.7095, 0.072, 0.7466], ["O", 0.4061, 0.8985, 0.6802], ["Si", 0.4163, 0.0338, 0.7119], ["O", 0.6404, 0.4127, 0.3514], ["O", 0.692, 0.6071, 0.5284], ["Si", 0.1502, 0.5523, 0.6194], ["O", 0.221, 0.2885, 0.5916], ["O", 0.4441, 0.7131, 0.7099], ["O", 0.056, 0.0739, 0.4311], ["O", 0.7678, 0.351, 0.4542], ["O", 0.5265, 0.1688, 0.6865], ["O", 0.949, 0.4839, 0.7196], ["O", 0.5296, 0.6171, 0.8285], ["O", 0.1758, 0.0699, 0.8708], ["Si", 0.0999, 0.9857, 0.3974], ["Si", 0.5403, 0.4801, 0.5203], ["Si", 0.9179, 0.2497, 0.6166], ["O", 0.2811, 0.5327, 0.4235], ["O", 0.7871, 0.9164, 0.7025], ["O", 0.0936, 0.805, 0.8219], ["O", 0.6815, 0.6605, 0.6202], ["O", 0.0449, 0.3959, 0.63], ["Si", 0.5051, 0.2978, 0.6895], ["O", 0.4788, 0.4191, 0.5746], ["Si", 0.6916, 0.5858, 0.6685], ["Si", 0.1346, 0.5229, 0.853], ["O", 0.5512, 0.338, 0.259], ["O", 0.6315, 0.4248, 0.6645], ["O", 0.3912, 0.1769, 0.3591], ["O", 0.3623, 0.4903, 0.7529], ["O", 0.6378, 0.0993, 0.8345], ["O", 0.7311, 0.6677, 0.3549], ["Si", 0.451, 0.5744, 0.7062], ["O", 0.3024, 0.9913, 0.291], ["O", 0.0757, 0.6176, 0.588], ["Si", 0.7642, 0.7226, 0.5695], ["Si", 0.941, 0.5976, 0.2766], ["O", 0.4843, 0.3158, 0.7473], ["Si", 0.9407, 0.7648, 0.8053], ["O", 0.5454, 0.0749, 0.6065], ["O", 0.9695, 0.8385, 0.3974], ["Si", 0.6611, 0.3509, 0.2998], ["O", 0.9571, 0.5632, 0.5017], ["O", 0.4849, 0.4885, 0.3095], ["O", 0.7808, 0.0799, 0.2862], ["Si", 0.342, 0.7053, 0.5492], ["O", 0.2291, 0.6775, 0.5084], ["O", 0.921, 0.7806, 0.58], ["O", 0.4766, 0.1975, 0.8338], ["O", 0.9113, 0.2649, 0.7907], ["O", 0.8482, 0.6395, 0.6774], ["Si", 0.1342, 0.9037, 0.6758], ["O", 0.8085, 0.4507, 0.2776], ["Si", 0.9147, 0.4069, 0.7739], ["Si", 0.3887, 0.0725, 0.4001], ["O", 0.2098, 0.6304, 0.6725], ["Si", 0.8766, 0.6913, 0.3738], ["O", 0.5851, 0.8729, 0.6166], ["Si", 0.4738, 0.9196, 0.6213], ["O", 0.0313, 0.5137, 0.8094], ["O", 0.3762, 0.3534, 0.8268], ["O", 0.9644, 0.1564, 0.588], ["Si", 0.2811, 0.1119, 0.3142], ["O", 0.2499, 0.4887, 0.8363], ["O", 0.2713, 0.7609, 0.7651], ["O", 0.6394, 0.5783, 0.9091], ["O", 0.3947, 0.4419, 0.2186], ["O", 0.4944, 0.7615, 0.5304], ["O", 0.5576, 0.3802, 0.4834], ["O", 0.8129, 0.7188, 0.8416], ["O", 0.3892, 0.4927, 0.6549], ["Si", 0.1234, 0.2293, 0.4455], ["O", 0.6489, 0.2075, 0.3126], ["O", 0.266, 0.0067, 0.7078], ["O", 0.6048, 0.215, 0.527], ["O", 0.1525, 0.4937, 0.3388], ["O", 0.9166, 0.6853, 0.235], ["O", 0.6547, 0.1433, 0.22], ["O", 0.1201, 0.8226, 0.5272], ["O", 0.0701, 0.5832, 0.2648], ["O", 0.4639, 0.0281, 0.7654], ["O", 0.097, 0.2379, 0.5045], ["Si", 0.1318, 0.4615, 0.3965], ["O", 0.8377, 0.1694, 0.6656], ["Si", 0.6298, 0.8783, 0.5577], ["O", 0.0628, 0.3024, 0.4116], ["O", 0.024, 0.9487, 0.6807], ["Si", 0.3796, 0.4927, 0.8126], ["O", 0.5082, 0.1543, 0.4392], ["Si", 0.2306, 0.7956, 0.8226], ["Si", 0.7448, 0.1805, 0.7906], ["Si", 0.823, 0.074, 0.7109], ["Si", 0.9007, 0.4993, 0.4469], ["O", 0.2777, 0.5734, 0.5854], ["O", 0.4363, 0.5173, 0.4938], ["Si", 0.656, 0.5997, 0.8507], ["Si", 0.661, 0.1482, 0.5633], ["Si", 0.5892, 0.5227, 0.354], ["O", 0.2857, 0.3087, 0.437], ["O", 0.6068, 0.6104, 0.7113], ["Si", 0.6125, 0.2777, 0.4728], ["O", 0.8947, 0.6356, 0.7696], ["O", 0.752, 0.8515, 0.5529], ["O", 0.1337, 0.0409, 0.341], ["O", 0.4094, 0.9587, 0.373], ["Si", 0.3169, 0.7354, 0.7114], ["O", 0.6378, 0.4649, 0.8229], ["O", 0.0422, 0.4305, 0.8969], ["O", 0.1673, 0.9101, 0.6181], ["Si", 0.4987, 0.3322, 0.8072], ["O", 0.9726, 0.1154, 0.734], ["H", 0.3342, 0.5216, 0.2393], ["H", 0.9929, 0.7684, 0.2243], ["H", 0.5908, 0.1721, 0.2123], ["H", 0.7707, 0.992, 0.2887], ["H", 0.5766, 0.5919, 0.9286], ["H", 0.1801, 0.0493, 0.9051], ["H", 0.0802, 0.4211, 0.9278], ["H", 0.2229, 0.1669, 0.8697]]}, "definitions": "The barrier for holes is the channel's valence edge less the insulator's, and that for electrons is the insulator's conduction edge less the channel's. By our own rule, the glass's valence edge passes over one filled level for every 20 anions, which in oxides usually puts it 0.2 to 0.7 eV under the highest, and with nitrogen can put it further. Its conduction edge passes over up to as many empty levels that are spread over fewer than ten atoms.", "run_times": ["r²SCAN and HSE06 on the channel in our DFT code, 2 runs (3 to 12 atoms): 10 to 58 s each on 16 vCPUs (AMD EPYC).", "melt, quench and vibrations of the glass with PET-MAD, 6 runs (117 atoms): 2,438 to 2,602 s each on 4 vCPUs (AMD EPYC).", "r²SCAN relaxation of the glass in our DFT code, 6 runs (117 atoms): 114 to 294 s each on 16 vCPUs (AMD EPYC, Intel Xeon).", "levels of the glass in our DFT code, once with HSE06 and twice with dielectric-dependent PBE0, 6 runs (117 atoms): 205 to 374 s each on 16 vCPUs (AMD EPYC, Intel Xeon).", "melt and quench of the film with PET-MAD, 16 runs (150 atoms): 1,723 to 2,804 s each on 4 vCPUs (AMD EPYC).", "relaxation of the sheet on the film with PET-MAD and D3, 16 runs (186 atoms): 234 to 992 s each on 4 vCPUs (AMD EPYC, Intel Xeon).", "r²SCAN+rVV10 relaxation of the stack in our DFT code, 16 runs (186 atoms): 71 to 304 s each on 16 vCPUs (AMD EPYC, Intel Xeon)."]}